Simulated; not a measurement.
{"formula": "La3CBi", "space_group": "Pm-3m", "property": "Bader charges", "method": {"name": "r²SCAN+rVV10, with Bader's analysis of the density", "program": "our DFT code", "known_error": "In our tests on over 100 crystals, our DFT code's and VASP's mean charges of an element differed by 0.01 e in the median, and by about 0.3 e at most, in perchlorates, where our DFT code's match a calculation with all the electrons."}, "notes": ["A Bader charge is not an oxidation state: in a salt it's usually smaller, and in an alloy it also counts how the atoms share the space.", "Our own script averages the atoms' charges, and gives any maximum of the density on a bond between two like atoms of a non-metal or metalloid to those atoms.", "Electrons between the atoms, as in an electride, count as an atom's unless the density has a maximum there.", "The values leave out spin–orbit coupling."], "caution": "The crystal's structure or ground state is in some doubt; see the notes after the results.", "values": {"mean_charges_e": {"La": 1.28, "C": -2.01, "Bi": -1.82}, "mean_basin_volumes_Å3": {"La": 25.1, "C": 17.6, "Bi": 47.8}}, "structure": {"cell": {"a": 5.2}, "sites": [["La", "3c", 0, 0.5, 0.5], ["C", "1b", 0.5, 0.5, 0.5], ["Bi", "1a", 0, 0, 0]], "relaxed_in": "r²SCAN+rVV10", "starting_structure": "a calculated one from the Alexandria database"}, "ground_state": {"method": "r²SCAN+rVV10", "program": "our DFT code", "energy_above_hull_meV_per_atom": 18, "magnetic_order": "none"}, "notes_on_the_results": {"notes": ["The remaining notes are on the crystal's structure and ground state.", "The crystal lies 18 meV per atom above another structure of this formula, one built by analogy with a form of La₃HgC, in space group Pnma."]}, "run_times": {"this_property": ["Our DFT code, r²SCAN+rVV10 single point with Bader charges (5 atoms, 686 k-points): 14 s on 4 vCPUs (Intel Xeon)."]}}